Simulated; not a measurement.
{"material": "amorphous Ge₁₄Te₃₄Se₃₀S₂₂", "nominal_atomic_percent": {"Ge": 14.0, "S": 22.0, "Se": 30.0, "Te": 34.0}, "how_its_cells_were_made": "A learned potential (a NEP) cooled 6 melts of about 100 atoms (starting temperature 1200 K) at 0.7 K/ps, under 0.3 GPa, and another, PET-MAD, annealed them. VASP, in r²SCAN+rVV10 without spin, then relaxed each glass's atoms and volume at 0 K. The melts were cooled under a load, which was chosen to bring six trial glasses near their measured densities. So fast a quench leaves more disorder than a real glass has, and the composition may really crystallise or unmix.", "cell": "Number 3 of 6. One cell's values scatter about the glass's.", "atoms_in_the_cell": {"Ge": 14, "S": 22, "Se": 30, "Te": 34}, "structure": {"method": "A learned potential's quench, last relaxed in r²SCAN+rVV10 by our DFT code.", "cubic_cell_side_angstrom": 14.694, "positions_angstrom": {"Ge": [[5.39, 0.4, 14.38], [2.55, 8.97, 5.74], [9.66, 9.23, 6.89], [5.51, 3.15, 7.65], [8.26, 1.3, 12.48], [3.48, 12.62, 12.92], [8.36, 3.81, 9.85], [8.78, 11.87, 1.53], [8.35, 12.14, 8.15], [7.27, 0.61, 9.19], [10.08, 13.95, 3.1], [11.11, 10.7, 9.73], [7.95, 9.15, 10.02], [10.8, 14.0, 14.27]], "S": [[3.87, 13.44, 10.85], [8.29, 7.96, 8.15], [6.3, 2.28, 5.74], [10.24, 12.71, 9.2], [11.62, 9.55, 7.88], [7.67, 3.39, 11.93], [4.4, 1.59, 12.81], [9.98, 5.33, 9.77], [7.55, 1.04, 14.57], [3.51, 3.94, 7.18], [7.29, 13.95, 7.42], [9.18, 12.43, 14.09], [12.8, 13.17, 13.87], [6.5, 7.99, 11.27], [5.42, 12.87, 13.98], [1.74, 1.39, 3.18], [2.11, 13.12, 9.86], [5.3, 1.63, 9.26], [10.96, 0.54, 1.48], [7.9, 13.55, 2.73], [9.02, 1.95, 8.8], [8.68, 11.11, 6.21]], "Se": [[12.25, 2.36, 9.79], [12.86, 3.77, 14.51], [6.73, 11.11, 9.53], [4.92, 3.4, 4.32], [7.41, 9.96, 1.61], [14.63, 1.5, 2.03], [9.87, 9.48, 11.34], [10.38, 0.1, 5.24], [13.77, 14.18, 8.61], [10.84, 11.71, 2.76], [6.93, 8.73, 13.38], [12.15, 9.2, 14.24], [0.62, 9.09, 7.17], [4.72, 0.68, 1.91], [2.65, 12.33, 6.83], [3.09, 10.29, 12.81], [5.25, 6.46, 5.81], [13.93, 7.76, 13.88], [2.67, 11.15, 4.7], [10.6, 0.99, 12.59], [13.24, 10.93, 10.71], [2.56, 6.48, 14.37], [2.24, 7.32, 4.11], [6.78, 4.96, 8.51], [7.35, 14.18, 11.24], [9.91, 6.13, 13.98], [14.22, 3.27, 8.87], [1.78, 13.78, 14.15], [1.29, 1.29, 5.47], [10.06, 8.18, 4.85]], "Te": [[5.38, 10.85, 3.1], [13.05, 3.68, 6.41], [14.45, 4.16, 1.75], [4.17, 6.08, 10.55], [2.67, 4.05, 9.55], [1.22, 3.75, 12.51], [8.05, 5.58, 2.83], [1.74, 7.44, 10.96], [10.59, 7.88, 1.06], [13.34, 9.07, 3.2], [2.23, 12.65, 1.76], [2.23, 10.03, 10.33], [11.69, 4.74, 3.92], [13.07, 13.39, 11.33], [6.18, 2.86, 2.2], [4.36, 6.9, 1.48], [11.56, 4.3, 11.25], [13.79, 12.44, 4.82], [0.48, 5.46, 5.37], [6.59, 7.68, 3.97], [14.1, 12.27, 2.11], [1.06, 0.75, 9.3], [3.57, 3.66, 14.0], [4.76, 8.56, 7.11], [6.65, 6.5, 14.59], [12.96, 0.35, 5.17], [12.56, 7.2, 5.18], [3.42, 9.93, 1.42], [3.35, 14.64, 6.13], [0.44, 1.12, 12.12], [10.37, 3.91, 0.44], [0.47, 7.66, 1.54], [0.96, 6.7, 8.01], [9.24, 4.34, 5.04]]}}, "density": {"method": "The volume that VASP's r²SCAN+rVV10 gave after the learned potential's quench.", "known_error": "It was about 4% under the measured density in 32 chalcogenide glasses and films.", "g_per_cm3": 4.41}, "thermal_conductivity": {"method": "Calculated by the harmonic theory of Allen and Feldman, in r²SCAN+rVV10 without spin, by our plane-wave PAW DFT code. That relaxed the cell's atoms again at its volume, to 0.003 eV/Å, and found its force constants by perturbation theory, at 300 eV and Γ. They were interpolated to 4×4×4 wavevectors, with the long-ranged forces of the Born charges. A mode's diffusivity sums its couplings to the others by the heat flux, and we gave that sum's delta function a Gaussian's standard deviation of 0.37 meV, which is four spacings of the lower half of the modes. The modes have Bose–Einstein statistics, and the structure is frozen at every temperature. Anharmonicity, the long free paths of sound waves, any electrons' heat and a film's interfaces are left out.", "known_error": "It usually reads low, and it failed its check on changes. For about 35 chalcogenide glasses and films at room temperature, it gave a median of about 0.75 of the measured value, and 0.6 to 1.15 for eight in ten. Most bulk selenides read about 0.7, as did Ge₂Sb₂Te₅, the best-measured film, while one laboratory's films and two Te-rich glasses mostly read high. It followed the changes among bulk Ge–Ga–Se glasses, but among like tellurides it did worse than assuming none. Other temperatures are unchecked, and many such glasses soften or crystallise below 600 K.", "at_300_k_w_per_m_k": 0.132, "along_x_y_and_z_at_300_k_w_per_m_k": [0.138, 0.128, 0.13], "by_temperature_w_per_m_k": {"100 K": 0.122, "150 K": 0.128, "200 K": 0.13, "250 K": 0.131, "300 K": 0.132, "400 K": 0.133, "500 K": 0.133, "600 K": 0.134}}, "dielectric_response": {"method": "Perturbation theory in r²SCAN+rVV10 by our DFT code, on one shifted k-point, with the ions' part from the harmonic modes at Γ. One soft mode can dominate that part in a cell.", "known_error": "These weren't checked against measurements, and defect levels in a quenched cell's gap can inflate them. In 99 chalcogenide cells the electronic constant was a median 6% above that of a method in VASP, and the static one 9%. In this cell, the program warned that the k-points may be too few for this response.", "electronic_dielectric_constant": 10.0, "static_dielectric_constant": 17.8, "mean_born_charges_e": {"Ge": 2.82, "S": -1.56, "Se": -1.02, "Te": 0.74}}, "run_times": ["r²SCAN+rVV10 relaxation, perturbation theory with a field and Allen–Feldman sums in our DFT code (100 atoms): 889 s on 16 vCPUs (AMD EPYC)."]}